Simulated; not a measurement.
{"formula": "Ba6ZnIn", "space_group": "I4/mmm", "property": "orbital make-up of the electronic states", "method": {"name": "r²SCAN, with Löwdin's projections of the states", "program": "our DFT code", "known_error": "In our tests on 61 crystals, our DFT code and VASP agreed within 0.05 eV on a centre and 1 point on a share nine times in ten, but another choice of orbitals often changes a share by 10 to 60% of itself, and typically moves a centre by 0.1 eV, or by 0.3 for an early metal's d and 0.7 for a metal's p."}, "notes": ["Our DFT code projects the states on free atoms' orbitals, made orthogonal by Löwdin's method, and our own script averages over energy, so counts and shares are approximate.", "The remaining notes are on the crystal's structure and ground state.", "r²SCAN can give a metal moments that are too large, or that the real one lacks, and can choose the wrong order."], "caution": "The crystal's structure or ground state is in some doubt; see the notes after the results.", "values": {"filled_shells": null, "shares_at_the_fermi_level_percent": null}, "structure": {"cell": {"a": 6.044, "c": 22.5}, "sites": [["Ba", "4e", 0, 0, 0.2538], ["Ba", "8g", 0, 0.5, 0.0863], ["Zn", "2a", 0, 0, 0], ["In", "2b", 0, 0, 0.5]], "relaxed_in": "r²SCAN", "starting_structure": "a calculated one from the Alexandria database"}, "ground_state": {"method": "r²SCAN", "program": "our DFT code", "energy_above_hull_meV_per_atom": 34, "magnetic_order": "ferromagnetic", "kind_of_order_is_decided_in_this_method": false}, "notes_on_the_results": {"notes": ["A run for this analysis departs from the ground state's: a moment differs by 0.17 μB. So one of the two isn't converged, or they are in different states. For that reason its figures, which follow, don't count as the crystal's values. Filled states per atom, of the shells that this analysis covers, with their centre, and in brackets their mean energies around the 10% and the 90% mark: Ba 5p, 6.0 electrons at −14.59 eV (−14.97 to −14.21); Zn 3d, 10.0 electrons at −7.26 eV (−7.30 to −7.23); In 5s, 1.7 electrons at −5.04 eV (−5.41 to −3.35); In 5p, 3.4 electrons at −0.93 eV (−3.82 to −0.29). Energies are from the Fermi level, and states are counted down to −17 eV. A shell may have gaps between its marks, and a little weight in a distant band can pull either one far out.", "A run for this analysis departs from the ground state's: a moment differs by 0.17 μB. So one of the two isn't converged, or they are in different states. For that reason its figures, which follow, don't count as the crystal's values. States at the Fermi level, per eV and per atom of each element: Ba 5d 0.930, Zn 3d 0.005, In 5s 0.057 and In 5p 0.499. So the states there are 75% Ba 5d, 1% In 5s, 7% In 5p and 18% in other orbitals. The d shell of Ba is wide enough to take in part of its neighbours' states, so its share can be too high. All the states, of both spins, per eV and atom: 0.933 at the Fermi level. Below it they average 1.014 over 0.3 eV and 0.947 over 1.5 eV, and above it 1.150 and 1.432. Within 1.5 eV of the Fermi level, and averaged over about 0.1 eV, that density is highest (2.03) at the upper end of that range. It is lowest (0.53) at −1.25 eV.", "The remaining notes are on the crystal's structure and ground state.", "The magnetic order is undecided, since a rougher run with opposed spins, which are slight within the atomic spheres, ended near or below parallel spins and wasn't followed up."]}, "run_times": {"this_property": ["Our DFT code, r²SCAN single point with density of states, 8 runs (8 atoms, 11×11×11 k-mesh for the density of states, spin-polarised): from 87 s (6×6×6 k-mesh) to 3.4 min (9×9×9 k-mesh) on 16 vCPUs (AMD EPYC), summing to 17 min.", "Of these, the runs added for the analysis of the shells (methods run: r²SCAN) used 2.0 vCPU-hours.", "Of these, the runs added for the analysis of the Fermi level (methods run: r²SCAN) used 2.5 vCPU-hours.", "A calculation may also rest on runs that weren't added for it."]}}